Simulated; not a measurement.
{"formula": "NaH3Se2O6", "space_group": "P2_1/c", "property": "the band gap in LAK, TASK, mTASK or HLE17, semilocal stand-ins for a hybrid", "method": {"name": "a meta-GGA made for gaps, starting from the crystal as relaxed in r²SCAN", "program": "VASP 6.6.1", "settings": {"functional": "TASK"}, "run_in": "TASK", "in_general": "Each meta-GGA is self-consistent on the ground state's structure and magnetic order, without spin–orbit coupling. Against measured gaps, our mean signed errors for s–p semiconductors and for insulators over 4.5 eV were: TASK +0.1 and −0.5 eV, mTASK +0.4 and +0.5, LAK −0.2 and −2.4, HLE17 −0.3 and −1.7, and r²SCAN −0.6 and −2.5. All were low for oxides with empty d shells, and TASK averaged −0.7 in oxides and fluorides. VASP gives the levels, and our own scripts find the band edges. Any check in GPAW calls Libxc through a wrapper of our own for LAK and HLE17, and makes some of its PAW files afresh.", "caveats": ["In the real crystal, each H lies in one of two places at random. Here a third of them lie midway between those places, and the rest in one of them."]}, "structure": {"cell": {"a": 5.804, "b": 4.853, "c": 11.564, "beta": 118.19}, "sites": [["Na", "2a", 0, 0, 0], ["H", "2b", 0.5, 0, 0], ["H", "4e", 0.2774, 0.0424, 0.6653], ["Se", "4e", 0.3274, 0.6195, 0.832], ["O", "4e", 0.1463, 0.7089, 0.1936], ["O", "4e", 0.332, 0.6741, 0.4531], ["O", "4e", 0.3519, 0.2099, 0.6415]], "relaxed_in": "r²SCAN", "starting_structure": "a calculated one from the Materials Cloud three-dimensional crystals database, as copied in the data set Massive Atomic Diversity"}, "values": {"band_gap_in_TASK_in_eV": 5.44, "excess_of_the_least_direct_gap_over_the_band_gap_in_TASK_in_eV": 0.14}, "notes_on_the_results": {"notes": ["Band gap in TASK, by VASP, on the structure that r²SCAN gave: 5.44 eV, indirect, from the zone-boundary point k = (0, 0.5, 0.5) to a point near k = (0.5, 0.14, 0). The least direct gap is 5.58 eV, at a point near k = (0.5, 0.21, 0). Here k is in the reciprocal axes of the conventional cell.", "Band gap in r²SCAN itself, by our DFT code in the ground state: 4.75 eV, indirect, from the zone-boundary point k = (0, 0.5, 0.5) to a point near k = (0.5, 0.2, 0)."]}, "run_times": {"this_calculation": ["VASP, TASK ground state and band-edge search (24 atoms, 36 k-points): 6.7 min on 16 vCPUs (AMD EPYC)."]}}